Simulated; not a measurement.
{"formula": "PdAg5Au4", "space_group": "P4/mmm", "property": "plasma frequency and Fermi velocity", "method": {"name": "r²SCAN", "program": "The DFT code and BoltzTraP2 26.3.1", "known_error": "In our tests on 28 metals, its plasma frequencies missed the measured ones by 13% in the median and were mostly too high, most of all in the magnets Fe and FeSn, at 1.7 and 2.6 times the measured."}, "notes": ["BoltzTraP2 interpolated the bands from 312 irreducible k-points. The sums over the Fermi surface are at 300 K, without spin–orbit coupling. The plasma frequency is Drude's, unscreened. All electrons are taken to have one mean free path λ, which isn't calculated. Correlations that make electrons heavier are left out."], "values": {"plasma_frequency_eV": 7.66, "rms_fermi_velocity_1e5_m_per_s": 11.8, "resistivity_times_mean_free_path_1e-16_ohm_m2": 10.5, "lowest_plasma_frequency_eV": 7.15, "highest_plasma_frequency_eV": 7.9, "resistivity_times_mean_free_path_along_best_axis_1e-16_ohm_m2": 9.38, "resistivity_times_mean_free_path_along_worst_axis_1e-16_ohm_m2": 13.9}, "structure": {"cell": {"a": 2.889, "c": 20.464}, "sites": [["Pd", "1a", 0, 0, 0], ["Ag", "1d", 0.5, 0.5, 0.5], ["Ag", "2h", 0.5, 0.5, 0.0944], ["Ag", "2h", 0.5, 0.5, 0.2969], ["Au", "2g", 0, 0, 0.1955], ["Au", "2g", 0, 0, 0.3984]], "relaxed_in": "r²SCAN", "starting_structure": "a calculated one from the Alexandria database"}, "ground_state": {"method": "r²SCAN", "program": "dft", "energy_above_hull_meV_per_atom": 18, "magnetic_order": "none"}, "notes_on_the_results": {"notes": ["The plasma frequency is 7.90 eV in the ab plane and 7.15 along c, with a root mean square of 7.66. On their own k-mesh, these sums have 0.28 states per eV and atom at the Fermi level.", "The resistivity times λ is 9.38 × 10⁻¹⁶ Ω m² in the ab plane and 13.9 along c, with a harmonic mean of 10.5."]}, "run_times": {"this_property": ["r²SCAN single point with band energies (10 atoms, 256 k-points, bands at 70 k-points): 18 s on 4 vCPUs (AMD EPYC).", "r²SCAN single point with band energies, 4 runs (10 atoms, 256 k-points): from 14 s (bands at 155 k-points) to 25 s (bands at 320 k-points) on 16 vCPUs (AMD EPYC), summing to 80 s.", "BoltzTraP2, band interpolation and Boltzmann transport, 3 runs (10 atoms, 10 bands): from 14 s (70 irreducible k-points) to 18 s (312 irreducible k-points) on 4 vCPUs (AMD EPYC), summing to 46 s.", "Together these used 26 vCPU-minutes."]}}